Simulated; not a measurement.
{"formula": "Cu2ZnSiSe4", "space_group": "I-42m", "property": "second-order optical susceptibility", "method": {"name": "r²SCAN perturbation theory to third order, for the electrons at low frequency with the ions held", "program": "The DFT code, with our own scripts for the figures over directions", "known_error": "In our tests on CdTe, ZnGeP₂, GaAs and ZnO, whose gaps in r²SCAN are under 1.5 eV, the largest entries were 1.2, 1.2, 1.35 and 3.2 times those measured with infrared light (ZnO's by Zu et al., arXiv:2304.14532), and a smaller entry was far rougher."}, "notes": ["The response has local fields but no excitons, and keeps r²SCAN's own gap, which is about 0.8 eV on its k-mesh, though a mesh can miss the band edges.", "d is half of χ⁽²⁾, in Voigt's notation with x, y and z along a, b and c. Symmetry, and Kleinman's at low frequency, gives the entries that aren't listed, and all change sign in the inverted crystal.", "A powder's d is Kurtz and Perry's root mean square over orientations, which ignores phase matching. The largest d is a size, without its sign.", "Copper's filled 3d levels lie too high in r²SCAN, which often makes the gap far too narrow, so the electrons' response may be several times too large.", "A direction in square brackets is a lattice vector's.", "The remaining notes are on the crystal's structure and ground state.", "r²SCAN puts Cu's and Ag's filled d levels too high, so such a compound's gap is typically 0.6 to 1.1 eV too narrow, and can close."], "structure": {"cell": {"a": 5.521, "c": 11.083}, "sites": [["Cu", "4d", 0, 0.5, 0.25], ["Zn", "2a", 0, 0, 0], ["Si", "2b", 0, 0, 0.5], ["Se", "8i", 0.2367, 0.2367, 0.3748]], "relaxed_in": "r²SCAN", "starting_structure": "a calculated one from the Materials Project"}, "values": {"powder_d_pm_per_V": 26.0, "largest_d_with_pump_and_harmonic_polarised_alike_pm_per_V": 35.5, "light_polarised_for_that_d": "along [221]", "d_pm_per_V": {"d14": -30.8}, "refractive_indices_for_light_polarised": {"across c": 2.868, "along c": 2.963}, "miller_ratio_pm_per_V": 0.064}, "ground_state": {"method": "r²SCAN", "program": "dft", "energy_above_hull_meV_per_atom": 6, "magnetic_order": "none"}, "notes_on_the_results": {"notes": ["Miller's ratio is the powder's d over the cube of the mean linear susceptibility. The run bounds its own numerical error at 0.03 pm/V in an entry of d.", "The remaining notes are on the crystal's structure and ground state.", "Another structure of this formula, one from the Materials Project in space group I-4, lies 6 meV per atom below the crystal."]}, "run_times": {"this_property": ["r²SCAN DFPT Raman tensors and χ⁽²⁾ with their ground state (8 atoms, 4×4×4 k-mesh, 11×11×11 k-mesh for the density and further k-points of its own for the field's response): 8.5 min on 16 vCPUs (AMD EPYC)."]}}